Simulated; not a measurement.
{"formula": "La3PtSb", "space_group": "Pnma", "property": "plasma frequency and Fermi velocity", "method": {"name": "r²SCAN+rVV10", "program": "The DFT code and BoltzTraP2 26.3.1", "known_error": "In our tests on 28 metals, its plasma frequencies missed the measured ones by 13% in the median and were mostly too high, most of all in the magnets Fe and FeSn, at 1.7 and 2.6 times the measured."}, "notes": ["BoltzTraP2 interpolated the bands from 1120 irreducible k-points. The sums over the Fermi surface are at 300 K, without spin–orbit coupling. The plasma frequency is Drude's, unscreened. All electrons are taken to have one mean free path λ, which isn't calculated. Correlations that make electrons heavier are left out."], "values": {"plasma_frequency_eV": 1.28, "rms_fermi_velocity_1e5_m_per_s": 1.76, "resistivity_times_mean_free_path_1e-16_ohm_m2": 57.7, "lowest_plasma_frequency_eV": 1.19, "highest_plasma_frequency_eV": 1.37, "resistivity_times_mean_free_path_along_best_axis_1e-16_ohm_m2": 50.8, "resistivity_times_mean_free_path_along_worst_axis_1e-16_ohm_m2": 64.5}, "structure": {"cell": {"a": 8.239, "b": 4.48, "c": 17.008}, "sites": [["La", "4c", 0.0164, 0.25, 0.0976], ["La", "4c", 0.1543, 0.25, 0.709], ["La", "4c", 0.3577, 0.25, 0.945], ["Pt", "4c", 0.2648, 0.25, 0.541], ["Sb", "4c", 0.1389, 0.25, 0.2982]], "relaxed_in": "r²SCAN+rVV10", "starting_structure": "a calculated one from the Alexandria database"}, "ground_state": {"method": "r²SCAN+rVV10", "program": "dft", "energy_above_hull_meV_per_atom": 40, "magnetic_order": "none"}, "notes_on_the_results": {"notes": ["The plasma frequency is 1.37 eV along b, 1.28 along a and 1.19 along c, with a root mean square of 1.28. On their own k-mesh, these sums have 0.64 states per eV and atom at the Fermi level.", "The resistivity times λ is 50.8 × 10⁻¹⁶ Ω m² along b, 59.5 along a and 64.5 along c, with a harmonic mean of 57.7."]}, "run_times": {"this_property": ["r²SCAN+rVV10 single point with band energies, 10 runs (20 atoms, 80 k-points): from 18 s (bands at 32 k-points) to 3.4 min (bands at 320 k-points) on 16 vCPUs, summing to 16 min.", "BoltzTraP2, band interpolation and Boltzmann transport, 5 runs (20 atoms): from 3 s (13 bands, 32 irreducible k-points) to 8 s (14 bands, 1,120 irreducible k-points) on 4 vCPUs (AMD EPYC), summing to 22 s.", "Together these used 4.3 vCPU-hours."]}}